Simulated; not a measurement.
{"formula": "Sc3Mg2Pd", "space_group": "Cmmm", "property": "optical response and colour of a metal", "method": {"name": "r²SCAN", "program": "dft", "known_error": "In our tests on 21 metals, its reflectance near 633 nm missed the measured one by 4 percentage points in the median, but by 19 to 28 in copper, TiN and AuAl₂, and in an earlier test by 38 in VN."}, "notes": ["The spectrum is that of independent particles, without local fields or spin–orbit coupling. The free electrons' damping isn't calculated, but taken as 0.1 eV. The transitions between bands are smeared by 0.1 eV, and their lifetimes, which would smooth peaks and dips, are left out.", "A reflectance is a flat surface's at normal incidence, and the colour is that of its mirror reflection in daylight. They and ε are means over polarisations. The film is free-standing and has that mean ε, and the sunlight is AM1.5G. The sphere is far smaller than the wavelength, and a value for a range is a mean over photon energy.", "The lowest plasmon is taken as the first energy at which ε₁ rises through zero with an ε₂ under 2, or under 5 if that zero is sharp. The strongest peak of energy loss can lie far higher. Over 8 eV ε₁ often grazes zero, so the plasmon can be many eV wide, and another zero could have counted. Its energy hasn't been tested against measurement."], "structure": {"cell": {"a": 4.807, "b": 14.621, "c": 7.299}, "sites": [["Sc", "4k", 0, 0, 0.2663], ["Sc", "8n", 0, 0.325, 0.2856], ["Mg", "2b", 0.5, 0, 0], ["Mg", "2c", 0.5, 0, 0.5], ["Mg", "4i", 0, 0.1673, 0], ["Pd", "4j", 0, 0.1464, 0.5]], "relaxed_in": "r²SCAN", "starting_structure": "a calculated one from the Alexandria database"}, "values": {"unscreened_plasma_energy_of_free_electrons_eV": 2.68, "least_unscreened_plasma_energy_over_polarisations_eV": 2.28, "polarisation_of_plasmon_and_onset": "along a", "lowest_plasmon_eV": 12.24, "interband_onset_eV": null, "reflectance_percent": {"450 nm": 48, "550 nm": 55, "633 nm": 57, "650 nm": 57}, "permittivity_at_633_nm": {"ε1": -5.1, "ε2": 15}, "interband_ε2": {"0.5 eV": 78, "0.75 eV": 46, "1 eV": 31, "1.25 eV": 22, "1.5 eV": 19, "2 eV": 14, "3 eV": 6.8, "5 eV": 7.9}, "plasmonic_quality_−ε1/ε2_at_633_nm": 0.35, "colour_CIELAB": {"L*": 79, "a*": -2, "b*": 7, "C*": 7}, "sunlight_absorbed_by_an_opaque_piece_percent": 41, "daylight_through_a_10_nm_film_percent": 33, "width_of_hyperbolic_range_eV": 0.0, "absorption_of_a_small_sphere_in_water_um2_per_um3": {"400 to 700 nm": 27, "700 to 1350 nm": 6.6}, "mean_interband_ε2_from_800_to_2500_nm": 35}, "ground_state": {"method": "r²SCAN", "program": "dft", "energy_above_hull_meV_per_atom": 37, "magnetic_order": "none"}, "notes_on_the_results": {"notes": ["The free electrons' plasma energy is 2.68 eV (3.1 along a, 2.6 along b and 2.3 along c). The plasmon is given for light polarised along a, where the crystal conducts best. That polarisation's ε₁ first rises through zero at 3.48 eV, but with an ε₂ of 6.1 that is too damped to count as a plasmon. The lowest zero that is sharp, or has little loss, is the plasmon at 12.24 eV.", "Up to 8 eV, the mean ε₂ of the transitions between bands has a local peak of 9.2 at 5.4 eV. For light polarised along a, the ε₂ of the transitions between bands is already over 1 at 0.3 eV, the lowest energy that is looked at, so no onset is given. A clear window, in which it stays under 1 just above the plasmon, is looked for only where the plasmon lies under 5 eV.", "At 633 nm, depending on the polarisation, it reflects 52% along a, 55% along b and 62% along c, a contrast of 10 points.", "The absorption of a small sphere of it in water has no strong, clear peak between 0.5 and 5 eV, but rises to 55 μm² per μm³ by 5 eV. The sphere's plasmon needs ε₁ near −3.5 and a small ε₂.", "From 3.76 eV to 5.04 eV, ε₁ is negative for one polarisation and positive for another, and that is the widest of several such stretches. But to count as hyperbolic it has to be larger in size than ε₂ in both, and no such range is 0.05 eV wide. Within that stretch it comes nearest at 4.64 eV, where ε is 0.76 + 7.5i along a, 1.8 + 7.9i along b and −0.93 + 6.8i along c."]}, "run_times": {"this_property": ["r²SCAN single point with independent-particle optics (12 atoms, 216 k-points, 108-point k-mesh for the optics, 186 bands, k·p interpolation between the k-points): 99 s on 4 vCPUs (AMD EPYC)."]}}